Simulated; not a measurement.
{"material": "amorphous C₆₇B₂₆Si₇ at 3.052 g/cm³", "family": "covalent amorphous films", "design": {"base": "C", "second": "B", "second_percent": 26, "third": "Si", "third_percent": 7, "fourth": null, "fourth_percent": 0, "packing": 102}, "nominal_atomic_percent": {"B": 26.0, "C": 67.0, "Si": 7.0}, "method": "One cell of this glass, which learned potentials quenched from the melt and DFT then relaxed. One cell's values scatter about the glass's. Springs hindered gas molecules from forming while it was hot, and where there is Si they also hinder any O from bonding to C or H. The density is an input. So fast a quench leaves far more dangling bonds than a real film has, and the composition may really crystallise or unmix. VASP then calculated the cells in r²SCAN+rVV10 at one k-point, without spin. A cell counts as relaxed if no force is over 0.15 eV/Å. A learned potential proposes how the ions follow a strain or a field, and directions in which it slides are pinned. That can leave one cell's modulus a fifth too high. The moduli are Voigt's averages, an upper bound. Neighbours are counted within 0.4 Å of the sum of their covalent radii but not across four-membered rings, and their means are over the atoms other than hydrogen. The mean bond length averages each kind of bond's median, and leaves out bonds to hydrogen. The formation energy is from the elements' crystals and molecules, whose runs had their own cutoff and k-meshes, with no correction. The electrons' responses are plain r²SCAN's. The spectrum is of independent electrons on a finer mesh, with the empty bands raised by HSE06's shift. The index is at 633 nm, from ε∞ in a finite field, with that spectrum's dispersion. A defect's absorption can pull a cell's index below √ε∞.", "check_against_measurements": {"summary": "Against measurements on deposited films, at their measured densities, this method's mean error, and its root-mean-square error in a change, were: Young's modulus 15% high and 31% (9 cases, and 4 with no value); index 31% high and 76% (10 cases, and 7 with no value); dielectric constant κ 4% low and 23% (13 cases, and 1 with no value). Over amorphous materials of all sorts, they were 1% high and 2% for 50 bond lengths, and 1% high and 13% for 53 coordination numbers. The index did no better than predicting no change. No formation energy or thermal conductivity was compared.", "properties": {"Young's modulus": {"bar": "missed, with an error in a change of 31%, against a bar of 22% and 143% for predicting no change", "least_change_taken_as_resolved": "37%"}, "dielectric constant κ": {"bar": "missed, with an error in a change of 23%, against a bar of 15% and 40% for predicting no change", "least_change_taken_as_resolved": "27%"}, "mean bond length": {"bar": "missed, with an error in a change of 2.7% among films, against a bar of 2% and 22% for predicting no change", "least_change_taken_as_resolved": "4%"}, "mean coordination number": {"bar": "missed, with an error in a change of 13% (15% among films), against a bar of 10% and 69% for predicting no change", "least_change_taken_as_resolved": "17%"}}, "failed": {"refractive index": "an error in a change of 76%, against a bar of 3.5% and 18% for predicting no change"}}, "atoms_in_the_cell": {"B": 26, "C": 67, "Si": 7}, "density_g_per_cm3": 3.052, "youngs_modulus_gpa": 515.405, "mean_coordination": 4.08, "mean_bond_length_angstrom": 1.638, "formation_energy_ev_per_atom": 0.511, "pressure_gpa": 16.494, "bulk_modulus_gpa": 329.634, "shear_modulus_gpa": 207.924, "hse06_gap_between_levels_at_gamma_ev": 0.599, "failures": ["It gave no response to a field. Its gap in r²SCAN is under 0.25 eV, which is too narrow for a finite field."], "structure_from_the_learned_potential": {"cubic_cell_side_angstrom": 8.869, "positions_angstrom": {"B": [[0.619, 7.561, 0.952], [2.271, 3.444, 7.939], [7.988, 2.222, 1.234], [4.131, 2.085, 6.325], [7.561, 7.928, 0.867], [2.834, 5.274, 3.748], [7.806, 0.741, 0.538], [2.954, 6.804, 0.993], [5.889, 8.769, 1.838], [7.012, 1.488, 3.55], [1.995, 6.753, 3.13], [4.185, 2.58, 0.007], [7.368, 7.646, 3.332], [8.065, 4.085, 4.707], [0.168, 0.235, 1.808], [3.504, 0.172, 1.587], [3.458, 7.945, 4.903], [0.467, 3.292, 5.94], [5.96, 3.068, 2.855], [0.368, 6.359, 2.543], [6.972, 5.222, 2.112], [4.389, 4.45, 7.383], [6.614, 1.978, 8.807], [0.647, 2.006, 4.595], [5.105, 7.473, 7.735], [1.558, 0.239, 0.652]], "C": [[2.032, 2.19, 5.33], [3.884, 3.252, 1.416], [2.906, 8.273, 0.455], [8.394, 5.839, 8.342], [0.882, 3.064, 3.343], [4.584, 0.17, 5.305], [8.186, 7.578, 4.656], [4.649, 7.47, 4.001], [8.494, 7.736, 2.222], [1.103, 8.351, 6.543], [5.987, 4.137, 7.792], [7.968, 2.916, 6.778], [3.362, 1.914, 3.181], [4.75, 0.221, 7.827], [4.135, 4.57, 5.819], [1.246, 2.484, 8.52], [5.131, 0.814, 6.474], [8.672, 8.272, 7.39], [4.83, 0.937, 1.441], [6.123, 7.325, 1.329], [8.538, 0.752, 7.979], [2.27, 3.815, 3.5], [4.34, 3.204, 5.146], [3.291, 8.45, 7.904], [6.605, 1.015, 6.246], [6.1, 6.893, 6.594], [3.262, 5.506, 5.293], [3.01, 6.806, 6.0], [2.281, 8.277, 3.811], [1.54, 7.005, 6.173], [2.122, 0.427, 7.174], [2.69, 1.451, 6.275], [1.454, 1.024, 2.046], [7.454, 1.69, 7.424], [8.117, 2.53, 5.29], [5.79, 3.154, 4.57], [5.338, 8.667, 4.122], [6.441, 0.127, 3.255], [6.604, 4.308, 5.272], [2.66, 0.556, 2.86], [1.612, 6.432, 1.548], [3.582, 6.975, 7.366], [5.058, 1.266, 0.022], [8.435, 3.747, 3.202], [8.441, 5.009, 2.354], [7.529, 2.613, 2.652], [6.833, 3.855, 6.686], [0.416, 4.732, 5.491], [4.68, 2.182, 2.338], [5.386, 6.661, 0.254], [1.344, 2.476, 1.99], [6.818, 1.917, 5.017], [3.051, 2.82, 4.393], [8.565, 7.324, 8.572], [4.167, 5.338, 2.917], [1.163, 1.106, 8.225], [4.158, 5.869, 0.64], [6.394, 6.54, 2.627], [6.27, 3.505, 0.239], [5.965, 4.212, 1.525], [4.49, 4.658, 1.599], [3.438, 5.628, 8.15], [2.691, 3.01, 2.246], [3.676, 3.019, 7.558], [0.491, 2.976, 0.764], [2.09, 4.913, 8.191], [5.127, 6.313, 3.333]], "Si": [[0.73, 8.855, 4.717], [0.623, 4.883, 0.725], [0.63, 6.294, 4.68], [5.567, 5.798, 5.264], [0.806, 5.555, 7.061], [6.635, 5.849, 8.004], [7.334, 8.114, 6.137]]}}, "structure_relaxed_by_dft": {"cubic_cell_side_angstrom": 8.869, "positions_angstrom": {"B": [[0.638, 7.514, 0.982], [2.282, 3.45, 7.89], [7.752, 2.538, 1.063], [4.11, 2.064, 6.344], [7.639, 7.942, 0.908], [2.855, 5.253, 3.759], [7.912, 0.844, 0.547], [2.973, 6.826, 1.065], [5.803, 8.772, 1.917], [7.116, 1.459, 3.525], [2.008, 6.728, 3.13], [4.19, 2.565, 0.033], [7.39, 7.649, 3.36], [8.077, 4.081, 4.72], [0.126, 0.145, 1.769], [3.468, 0.194, 1.615], [3.433, 7.943, 4.87], [0.638, 3.22, 5.903], [5.927, 3.031, 2.934], [0.372, 6.284, 2.549], [6.938, 5.24, 2.148], [4.425, 4.452, 7.426], [6.608, 1.874, 8.747], [0.638, 1.968, 4.553], [5.108, 7.511, 7.748], [1.503, 0.175, 0.609]], "C": [[1.974, 2.283, 5.405], [3.893, 3.257, 1.427], [2.871, 8.277, 0.465], [8.406, 5.866, 8.34], [0.878, 3.047, 3.325], [4.599, 0.143, 5.259], [8.199, 7.529, 4.68], [4.631, 7.544, 3.975], [8.506, 7.638, 2.237], [1.098, 8.341, 6.547], [6.058, 4.085, 7.855], [7.999, 2.907, 6.767], [3.297, 1.933, 3.186], [4.775, 0.237, 7.823], [4.147, 4.548, 5.855], [1.187, 2.528, 8.411], [5.131, 0.797, 6.452], [8.679, 8.279, 7.408], [4.783, 0.943, 1.5], [6.135, 7.389, 1.343], [8.519, 0.754, 7.981], [2.253, 3.812, 3.471], [4.337, 3.185, 5.177], [3.332, 8.418, 7.919], [6.618, 1.018, 6.207], [6.063, 6.898, 6.595], [3.306, 5.502, 5.299], [3.05, 6.819, 5.969], [2.248, 8.259, 3.785], [1.555, 7.001, 6.185], [2.12, 0.432, 7.146], [2.678, 1.454, 6.282], [1.327, 1.03, 2.071], [7.443, 1.674, 7.374], [8.139, 2.557, 5.263], [5.791, 3.153, 4.604], [5.341, 8.721, 4.066], [6.507, 0.13, 3.249], [6.628, 4.302, 5.304], [2.579, 0.58, 2.848], [1.609, 6.351, 1.533], [3.572, 6.961, 7.357], [5.091, 1.279, 0.046], [8.423, 3.713, 3.149], [8.371, 4.976, 2.473], [7.491, 2.622, 2.608], [6.906, 3.859, 6.727], [0.466, 4.688, 5.483], [4.657, 2.199, 2.388], [5.393, 6.699, 0.27], [1.282, 2.48, 1.922], [6.848, 1.905, 4.972], [3.026, 2.846, 4.41], [8.556, 7.349, 8.564], [4.155, 5.376, 2.931], [1.168, 1.129, 8.204], [4.15, 5.903, 0.671], [6.391, 6.571, 2.659], [6.435, 3.54, 0.34], [5.939, 4.252, 1.56], [4.473, 4.69, 1.604], [3.468, 5.625, 8.142], [2.661, 2.982, 2.231], [3.694, 3.001, 7.584], [0.451, 3.021, 0.726], [2.118, 4.916, 8.136], [5.162, 6.312, 3.433]], "Si": [[0.71, 8.835, 4.709], [0.747, 4.924, 0.619], [0.664, 6.252, 4.663], [5.578, 5.766, 5.269], [0.79, 5.546, 7.024], [6.616, 5.847, 8.006], [7.323, 8.095, 6.125]]}}, "run_times": ["melt and quenches on learned NEPs in LAMMPS, and an anneal on PET-MAD-S 1.6, 6 runs (100 atoms): 3,994 to 8,562 s each on 4 vCPUs (AMD EPYC, Intel Xeon).", "r²SCAN+rVV10 relaxation in VASP, 6 runs (100 atoms): 240 to 1,024 s each on 16 vCPUs (AMD EPYC, Intel Xeon).", "r²SCAN response to a field in VASP, 2 runs (100 atoms): 946 to 1,347 s each on 16 vCPUs (AMD EPYC).", "r²SCAN+rVV10 force constants in VASP (100 atoms): 928 s on 16 vCPUs (AMD EPYC).", "r²SCAN+rVV10 elastic constants in VASP, 5 runs (100 atoms): 335 to 1,223 s each on 16 vCPUs (AMD EPYC, Intel Xeon).", "HSE06 levels in VASP, 4 runs (100 atoms): 59 to 171 s each on 16 vCPUs (AMD EPYC).", "r²SCAN optical spectrum in VASP, 4 runs (100 atoms): 147 to 346 s each on 16 vCPUs (AMD EPYC, Intel Xeon).", "r²SCAN+rVV10 force constants in VASP, with no result: 562 s on 16 vCPUs (AMD EPYC).", "r²SCAN+rVV10 elastic constants in VASP, with no result: 396 s on 16 vCPUs (AMD EPYC).", "r²SCAN response to a field in VASP, with no result, 2 runs: 125 to 2,790 s each on 16 vCPUs (AMD EPYC)."]}